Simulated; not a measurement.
{"property": "adsorption energy", "adsorbate": "HF", "adsorbate_name": "hydrogen fluoride", "adsorbate_formula": "HF", "surface": "bare anatase TiO₂(001)", "series": ["Adsorption of the hydrides of C, N, O and F on bare anatase TiO₂(001), changing the element", "Adsorption of the hydrogen halides on bare anatase TiO₂(001), changing the halogen", "Adsorption of HF on bare TiO₂ and SrTiO₃, changing the form and face", "Adsorption of HF on anatase TiO₂(001), changing how the surface is ended"], "definition": "The energy of the slab with one adsorbate, less those of the relaxed clean slab and the free adsorbate, so that a negative one means binding. It has no zero-point, thermal or spin–orbit term.", "method": "Plane-wave PAW DFT, with a dipole correction and Gaussian smearing of 0.01 eV, extrapolated to none. r²SCAN+rVV10 relaxed the slabs at a cutoff of 570 eV with a shifted 2×2 mesh. rev-vdW-DF2, RPBE-D3, HSE06-D3 and ωB97M-V are self-consistent single points on those structures, at 510 eV (570 for ωB97M-V). D3 is the dftd3 library's, with zero damping for RPBE and Becke–Johnson damping for HSE06. The free adsorbate is in a box, at Γ. The DFT code's cutoffs are the middle of a smooth edge, and its single points have its search for lower electronic states. The slab's runs have no spin, and that with the adsorbate was tested for a magnetic state.", "slab": "The slab was cut from the bulk crystal, with 4 trilayers, of which the lowest 2 are held. Its back is bare and relaxed. Its cell has 72 O and 36 Ti, and one adsorbate on one side, which is 0.78 per nm².", "search": "The learned potential PET-MAD with D3 proposed poses from 80 starts and 24 further moves, and a second search proposed other sites for a product. DFT took a few steps in 14 trials, and went on to relax 8. The search was for the whole molecule, and didn't look for its reactions, whose products may lie much lower. Starts were put in contact, so a barrier may lie between the gas and a structure here.", "known_errors": "Against 25 measured energies of small molecules on bare MgO, TiO₂ and ZnO, r²SCAN+rVV10 passed our check. It missed them by 0.12 eV on average (20% of their mean), always binding too strongly, and changes between like cases by 0.08 eV (23%). The other methods' errors in the energies were 9% in rev-vdW-DF2, 17% in RPBE-D3, 24% in HSE06-D3 and 19% in ωB97M-V. None of those adsorbates split or took the slab's atoms, so this case counts as unchecked. In 76 adsorptions of molecules on silicon and, less often, its oxide and nitride, mostly weak ones, the mean differences from our values corrected to CCSD(T) were 8% (0.05 eV) for r²SCAN+rVV10, 10% for rev-vdW-DF2, 12% for ωB97M-V, 15% for RPBE-D3 and 17% for HSE06-D3. In 70 random cases, two searches that were at least as thorough as this one differed by over 0.05 eV in five (by up to 1.2 eV, or about 50%), and in a sixth only one of them found a minimum with the molecule whole. So a lower structure is missed in a few per cent or more. In 25 cases, 1.3 to 2 times the area moved the energy by 0.02 eV on average (1%), and 0.19 at most. In 27 cases on nine crystalline faces, a slab half as thick again moved it by 0.01 eV on average (1%) and 0.08 at most, but on rutile TiO₂(110) the thickness moved it by up to 0.3 eV (12%).", "notes": ["This slab is the plain cut, which leaves out any reconstruction of the real clean face. An adsorbate can open its strained Ti–O–Ti bridges.", "The energies here count from a higher, metastable form."], "outcome": "No start stayed whole when DFT relaxed it, even one that began with no bond to the surface, so there is no value for the whole adsorbate. The rest is for the lowest product of those starts or of the same at other sites, which needn't be the lowest that there is.", "energy_of_that_product_eV": {"r²SCAN+rVV10": -2.65, "rev-vdW-DF2": -2.4, "RPBE-D3": -2.25, "HSE06-D3": -2.69, "ωB97M-V": -2.59}, "agreement": "The 5 functionals agree on the sign. They span 0.44 eV, or 17% of r²SCAN+rVV10's value.", "in_r²SCAN+rVV10": {"geometry": {"about": "A bond here is a distance within 0.4 Å of the sum of two covalent radii, or 0.3 Å with H.", "binding": "It is split into F (bonded to the surface's Ti) and H (bonded to the surface's O). Within the adsorbate 1 F–H bond opened. Within the slab 1 Ti–O bond opened.", "bonds_to_the_surface": {"adsorbate F to surface Ti (which had bonds to 5 O)": {"ang": [1.81], "bond_index_ICOBI": [0.74]}, "adsorbate H to surface O (which had bonds to 2 Ti)": {"ang": [0.98], "bond_index_ICOBI": [0.72]}}, "hydrogen_bonds_ang": [{"surface O–H···F": 1.66}], "height_of_its_lowest_F_over_the_outermost_O_ang": 0.94, "largest_move_in_the_slab_but_for_H_ang": {"O": 1.61}, "shortest_distance_to_its_periodic_images_ang": 9.67}, "rVV10's_term_within_the_whole_eV": -0.04, "bader_charges_e": {"net_on_the_adsorbate's_atoms": -0.02, "at_its_closest_bonds_before_and_after": {"adsorbate F": [-0.72, -0.68], "surface Ti (which had bonds to 5 O)": [2.29, 2.34], "adsorbate H": [0.72, 0.66], "surface O (which had bonds to 2 Ti)": [-1.1, -1.14]}}, "dipole_of_the_free_adsorbate_debye": 1.79, "shift_of_the_vacuum_level_on_adsorption_eV": 0.44, "other_relaxed_structures": [{"binding": "It is split into F (bonded to the surface's Ti) and H (bonded to the surface's O). Within the adsorbate 1 F–H bond opened. Within the slab 1 Ti–O bond opened.", "energy_from_the_same_zero_eV": -2.61}], "structure": {"about": "In Å, from the slab's nearest atom, with z along the outward normal.", "cell_ang": [[11.325, 0.0, 0.0], [0.0, 11.325, 0.0], [0.0, 0.0, 25.0]], "adsorbate": ["F 0.00 -2.62 0.01", "H 0.00 -0.97 0.15"], "nearest_atoms_of_the_slab": ["O 0.00 0.00 0.00", "Ti 0.00 -3.60 -1.52", "Ti 0.00 0.96 -1.48", "O -1.83 -3.18 -1.95", "O 1.83 -3.18 -1.95", "O 0.00 -5.27 -0.96", "O 1.87 0.69 -1.97", "O -1.87 0.69 -1.97", "O 0.00 -3.47 -3.53", "O 0.00 2.69 -0.94"]}}, "orbital_levels_from_the_vacuum_eV": {"about": "A thin slab's edges differ from a thick crystal's, and may be those of either face. An empty level within 1.2 eV of the vacuum is left out.", "r²SCAN+rVV10": {"clean_slab_over_the_whole_zone": {"highest_filled": -6.82, "lowest_empty": -4.43}, "free_adsorbate": {"highest_filled": -10.07}, "clean_slab_on_the_mesh": {"highest_filled": -6.86, "lowest_empty": -4.22}, "with_the_adsorbate_on_the_mesh": {"highest_filled": -7.31, "lowest_empty": -4.67, "shares_of_those_on_the_adsorbate": [0.0, 0.0]}}, "HSE06": {"clean_slab_over_the_whole_zone": {"highest_filled": -7.5, "lowest_empty": -3.97}, "free_adsorbate": {"highest_filled": -11.42}, "clean_slab_on_the_mesh": {"highest_filled": -7.55, "lowest_empty": -3.75}, "with_the_adsorbate_on_the_mesh": {"highest_filled": -8.03, "lowest_empty": -4.24, "shares_of_those_on_the_adsorbate": [0.0, 0.0]}}}, "runs_below": "They are those on the slab with its adsorbate, and any that ran out of memory. The references' had like inputs, and are left out with their warnings. The first steps were stopped after six on purpose, which the DFT code can call a failure.", "run_times": ["search for poses with the learned potential PET-MAD-S 1.6.0 and D3 (110 atoms): 1,117 s on 16 vCPUs (AMD EPYC).", "r²SCAN+rVV10 first steps from several poses in the DFT code, 4 runs (110 atoms): 488 to 671 s each on 8 vCPUs (AMD EPYC).", "r²SCAN+rVV10 relaxation, 8 runs (110 atoms): 171 to 953 s each on 8 vCPUs (AMD EPYC, Intel Xeon).", "relaxations with a learned potential, and not DFT (110 atoms): 31 s on one shared H100.", "r²SCAN+rVV10 single point, 2 runs (110 atoms): 305 to 423 s each on 16 vCPUs (AMD EPYC).", "rev-vdW-DF2 and RPBE single points (110 atoms): 124 s on 8 vCPUs (AMD EPYC).", "HSE06 single point (110 atoms): 24 s on one H200.", "ωB97M-V single point (110 atoms): 64 s on one H200."]}